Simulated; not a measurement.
{"formula": "MnZrSnO6", "space_group": "P4_2nm", "property": "dielectric response", "method": {"name": "r²SCAN+U (U = 1.7 eV on Mn) finite displacements for the vibrations and the Born charges, by forces and Berry phases, and HSE06 perturbation theory for the electronic permittivity, at 0 K, in its magnetic order", "program": "dft", "known_error": "In our tests of this method on magnetic insulators in which HSE06 gave a value, most of them with a U, the electronic permittivity was typically 5% from the measured one (12 crystals, whose mean errors reached 10%), and the static one typically 7% (15, many measured at room temperature, whose mean errors reached 21%)."}, "notes": ["Perturbation theory here doesn't take r²SCAN with spin, so the electronic permittivity is HSE06's, on the same structure.", "The indices and the reflectance, at normal incidence, hold well below the gap and above the vibrations, and the polarisability is by Clausius and Mossotti's relation. A single permittivity is a mean over directions, and the single index and the reflectance follow from the mean electronic permittivity. The principal indices are listed lowest first, and the birefringence is their spread.", "Tensors have x along a and y in the plane of a and b, and a Born tensor is that of the atom at its site's listed position, with a row for each direction of the field. An element's sites are numbered in the structure's order.", "The listed frequencies are harmonic, at Γ and transverse, with each degenerate set given once. Stability away from Γ wasn't calculated.", "The static permittivity is for a cell that keeps its shape, so it leaves out any part from a piezoelectric strain.", "The values leave out spin–orbit coupling.", "The remaining notes are on the crystal's structure and ground state.", "In our tests on oxides, the gap in r²SCAN with a U missed measured ones by 0.5 eV on average, and was about as often too wide as too narrow.", "r²SCAN+U can choose the wrong magnetic order, or give one to a crystal that really has none."], "structure": {"cell": {"a": 4.69, "c": 9.326}, "sites": [["Mn", "2a", 0, 0, 0], ["Zr", "2a", 0, 0, 0.3327], ["Sn", "2a", 0, 0, 0.6655], ["O", "4c", 0.1855, 0.1855, 0.8429], ["O", "4c", 0.1898, 0.1898, 0.155], ["O", "4c", 0.2102, 0.2102, 0.5006]], "relaxed_in": "r²SCAN+U (U = 1.7 eV on Mn)", "starting_structure": "a calculated one from the Alexandria database"}, "values": {"static_permittivity": 19.7, "electronic_permittivity": 5.24, "ionic_permittivity": 14.5, "refractive_index": 2.29, "principal_refractive_indices": [2.242, 2.242, 2.381], "birefringence": 0.139, "reflectance_below_the_gap": 0.154, "electronic_polarisability_Å3_per_formula_unit": 14.3, "static_permittivity_tensor": [[20.5, 0, 0], [0, 20.5, 0], [0, 0, 18.1]], "electronic_permittivity_tensor": [[5.03, 0, 0], [0, 5.03, 0], [0, 0, 5.67]], "born_charges_e": [{"site": "Mn", "mean": 4.55, "tensor": [[4.34, -0.96, 0], [-0.96, 4.34, 0], [0, 0, 4.97]]}, {"site": "Zr", "mean": 5.94, "tensor": [[5.65, -0.66, 0], [-0.66, 5.65, 0], [0, 0, 6.54]]}, {"site": "Sn", "mean": 4.72, "tensor": [[4.62, -0.59, 0], [-0.59, 4.62, 0], [0, 0, 4.91]]}, {"site": "O1", "mean": -2.49, "tensor": [[-2.42, -1.17, 0.45], [-1.17, -2.42, 0.45], [0.51, 0.51, -2.64]]}, {"site": "O2", "mean": -2.51, "tensor": [[-2.13, -0.95, -0.18], [-0.95, -2.13, -0.18], [-0.19, -0.19, -3.27]]}, {"site": "O3", "mean": -2.61, "tensor": [[-2.76, -1.6, -0.29], [-1.6, -2.76, -0.29], [-0.29, -0.29, -2.3]]}], "infrared_active_frequencies_cm-1": [86, 147, 200, 227, 270, 275, 288, 336, 342, 358, 436, 437, 452, 496, 504, 516, 530, 558, 590, 628, 686, 749], "permittivity_that_each_adds": [0.51, 0.03, 1.49, 2.67, 0.96, 0.28, 0.26, 1.44, 0.35, 1.59, 0.01, 2.41, 0.25, 0.0, 0.94, 0.02, 0.74, 0.0, 0.49, 0.0, 0.0, 0.0], "other_optical_frequencies_cm-1": [120, 157, 187, 255, 255, 315, 327, 374, 399, 491, 555, 642, 661, 690, 778], "highest_polar_longitudinal_frequency_cm-1": 765}, "ground_state": {"method": "r²SCAN+U", "program": "dft", "energy_above_hull_meV_per_atom": 84, "magnetic_order": "antiferromagnetic"}, "notes_on_the_results": {"notes": ["Of the 14.5 that the ions add to the mean permittivity, 2.67 comes from the vibration at 227 cm⁻¹ (kinetic energy 48% O and 42% Sn), 2.41 from that at 437 cm⁻¹ (52% Mn and 48% O) and 1.59 from that at 358 cm⁻¹ (64% Mn and 24% O). The lowest vibration that adds 0.1 or more is at 86 cm⁻¹ (57% Zr and 36% Sn), and adds 0.51. The polar vibrations' mean frequency, weighted by what each adds and taken over inverse squares, is 251 cm⁻¹.", "The lowest optical vibration's kinetic energy is 57% Zr and 36% Sn, and the highest one's 99% O.", "For comparison, the crystal was relaxed again and calculated wholly in PBEsol, with a U of 3.9 eV on Mn. Its volume there is the same. Its gap on the k-mesh is then 1.07 eV. That gives a mean electronic permittivity of 6.45 and a static one of 20.7, with the lowest vibration at 80 cm⁻¹. That relaxation, and any run in PBEsol with phonons or Berry phases, count in this record's times, but not in its values."]}, "run_times": {"this_property": ["r²SCAN+U finite-difference Γ-point phonons with their ground state (36 atoms, 32 k-points, spin-polarised): 3.9 min on 16 vCPUs (AMD EPYC).", "r²SCAN+U single point with Berry-phase polarisation, 22 runs (36 atoms, 5×5×5 k-mesh, spin-polarised): 15 s to 3.3 min each on 16 vCPUs, summing to 35 min.", "HSE06 single point (36 atoms, 16 k-points, spin-polarised): 42 s on 16 vCPUs (AMD EPYC).", "HSE06 DFPT permittivity and Born charges with their ground state (36 atoms, 16 k-points, further k-points of its own for the field's response, spin-polarised): 4.9 min on 32 vCPUs (AMD EPYC).", "PBEsol+U single point (36 atoms, 32 k-points, spin-polarised): 22 s on 4 vCPUs (AMD EPYC).", "PBEsol+U single point (36 atoms, 100 k-points, spin-polarised): 19 s on 16 vCPUs (AMD EPYC).", "PBEsol+U relaxation (36 atoms, 32 k-points, spin-polarised, 5 steps): 21 s on 16 vCPUs (AMD EPYC).", "PBEsol+U single point with band energies, 2 runs (36 atoms, 100 k-points, spin-polarised): 17 s (bands at 3 k-points) and 43 s (bands at 39 k-points) on 16 vCPUs.", "PBEsol+U DFPT Γ-point phonons, permittivity and Born charges with their ground state (36 atoms, 75 k-points, further k-points of its own for the field's response, spin-polarised): 8.6 min on 16 vCPUs (Intel Xeon).", "Together these used 16 vCPU-hours."]}}